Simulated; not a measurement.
{"formula": "AgAl2O2(PO4)", "space_group": "C2/c", "property": "lattice thermal conductivity", "of": {"temperature_K": 300}, "method": {"name": "harmonic phonons by finite displacements in r²SCAN", "program": "Our DFT code for the forces and phonopy 4.13 for the interpolation, with our own scripts for the force constants and sums", "known_error": "In our tests of r²SCAN, 11 of 136 crystals with a measured structure had an imaginary mode, and in 7 crystals whose lowest mode was at 20i to 73i cm⁻¹, VASP's lay within 9 cm⁻¹ of it."}, "notes": ["The remaining notes are on the crystal's structure and ground state.", "r²SCAN puts Cu's and Ag's filled d levels too high, so such a compound's gap is typically 0.8 to 1.5 eV too narrow, and can close."], "values": {"conductivity_W_per_m_K": null}, "structure": {"cell": {"a": 8.446, "b": 10.859, "c": 5.694, "beta": 113.92}, "sites": [["Ag", "4e", 0, 0.1016, 0.25], ["Al", "8f", 0.1278, 0.4224, 0.1531], ["P", "4e", 0, 0.8032, 0.25], ["O", "8f", 0.0831, 0.2733, 0.9942], ["O", "8f", 0.1242, 0.4486, 0.4607], ["O", "8f", 0.1344, 0.1106, 0.7147]], "relaxed_in": "r²SCAN", "starting_structure": "a calculated one from the Alexandria database"}, "ground_state": {"method": "r²SCAN", "program": "our DFT code", "energy_above_hull_meV_per_atom": 78, "magnetic_order": "none"}, "notes_on_the_results": {"notes": ["No conductivity was calculated, since the Boltzmann equation needs every phonon to be real.", "There are imaginary modes at 5 of the 6 wavevectors that were calculated. The lowest calculated mode is 22i cm⁻¹ at Γ. It has 97% of its kinetic energy on Ag, and moves the atoms mostly along a. Ag moves furthest. So the crystal would probably distort at 0 K, unless zero-point motion prevents it. Heat can make such a structure stable, which harmonic phonons can't show."]}, "run_times": {"this_property": ["Our DFT code, r²SCAN single point (20 atoms, 96 k-points): 29 s on 4 vCPUs (Intel Xeon).", "Our DFT code, r²SCAN single point, 141 runs: from 7 s (20 atoms, 96 k-points) to 43 s (40 atoms, 48 k-points) on 16 vCPUs, summing to 55 min.", "Our DFT code, r²SCAN DFPT permittivity and Born charges with their ground state (20 atoms, 36 k-points, further k-points of its own for the field's response): 20 s on 16 vCPUs (Intel Xeon).", "phonopy, phonon spectrum and thermal properties from given force constants (20 atoms): 6 s on 4 vCPUs (AMD EPYC).", "phonopy, phonon density of states from given force constants (20 atoms): 3 s on 4 vCPUs (AMD EPYC).", "Together these used 15 vCPU-hours."]}}